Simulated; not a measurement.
{"formula": "Rb3AgF6", "space_group": "P2_1/c", "property": "relaxed structure and formation energy", "method": {"name": "r²SCAN", "program": "dft", "known_error": "On oxides and halides in our tests, it missed measured formation enthalpies by 0.07 eV per atom and volumes by 1% on average. Its competing phases and elements may have used any of our builds. Put on one zero, their energies agreed within 0.13 meV per atom in nine of ten, but about one magnetic run in fifty ended in another state."}, "notes": ["DFT took every step of the relaxation. No distortion of lower symmetry was looked for, except any that an order of spins or orbitals brings, so the crystal may be unstable against one.", "The hull is built from a list of measured and predicted phases of these elements, in the same method. Most of those were relaxed by a learned potential and then loosely by DFT, which in a few left the potential's cell as it was.", "In our tests the cohesive energies of 22 transition metals missed by 0.4 eV per atom on average, and a compound carries its elements' errors in proportion.", "A label such as Rb1 counts that element's sites, in the structure's order.", "The formation energy is relative to bcc Rb, fcc Ag and F₂ molecules.", "Its gap is called direct or indirect in the zone of the magnetic cell, which is twice as large as the crystal's primitive cell and folds its bands.", "r²SCAN can choose the wrong magnetic order, or give one to a crystal that really has none."], "caution": "Some of these results are doubtful; see the notes after them.", "values": {"formation_energy_eV_per_atom": -2.321, "energy_above_hull_meV_per_atom": 0, "cohesive_energy_eV_per_atom": 3.36, "band_gap_eV": 1.54, "gap_is_direct": true, "least_direct_gap_eV": 1.54, "density_g_per_cm3": 4.05, "volume_Å3_per_atom": 19.6, "magnetic_order": "antiferromagnetic", "kind_of_order_is_decided_in_this_method": true, "net_moment_μB_per_formula_unit": 0.0, "dimensions_of_bonding": 3, "is_polar": false, "nearest_neighbours_Å": {"Ag–F": 2.08, "Rb–F": 2.68}, "neighbours": {"Rb1": "6 F (2 at 2.68, 2 at 2.69 and 2 at 2.73 Å) [RbF₆ octahedron, angles 86 to 94°]", "Rb2": "8 F at 2.80 to 3.30 Å [1 more F at 3.76 Å]", "Ag": "6 F (4 at 2.08 and 2 at 2.09 Å) [AgF₆ octahedron]", "F1": "1 Ag at 2.08 Å and 3 Rb (1 at 2.69, 1 at 2.80 and 1 at 2.83 Å)", "F2": "1 Ag at 2.08 Å and 4 Rb at 2.68 to 3.25 Å", "F3": "1 Ag at 2.09 Å and 4 Rb at 2.73 to 3.30 Å"}, "shortest_distances_of_other_pairs_Å": {"Rb–Rb": 3.76, "Rb–Ag": 3.76}, "lowest_mixture_of_other_formulas": [{"formula": "RbAgF4", "space_group": "P2_1/c", "share_of_atoms": 0.6, "formation_energy_eV_per_atom": -1.921, "structure_is_by_analogy": true}, {"formula": "RbF", "space_group": "Fm-3m", "share_of_atoms": 0.4, "formation_energy_eV_per_atom": -2.87, "structure_is_from": "the Materials Project"}], "energy_above_that_mixture_meV_per_atom": -21}, "structure": {"cell": {"a": 6.416, "b": 6.67, "c": 11.158, "beta": 124.8}, "sites": [["Rb", "2a", 0, 0, 0], ["Rb", "4e", 0.2653, 0.0526, 0.7498], ["Ag", "2d", 0.5, 0, 0.5], ["F", "4e", 0.1921, 0.0383, 0.2848], ["F", "4e", 0.2806, 0.6747, 0.0427], ["F", "4e", 0.3894, 0.2426, 0.0568]], "relaxed_in": "r²SCAN", "before_relaxation": {"source": "a calculated one from the Alexandria database", "space_group": "P2_1/c", "cell": {"a": 6.531, "b": 6.794, "c": 11.372, "beta": 124.93}, "sites": [["Rb", "2a", 0, 0, 0], ["Rb", "4e", 0.2621, 0.0504, 0.748], ["Ag", "2d", 0.5, 0, 0.5], ["F", "4e", 0.1894, 0.0437, 0.2843], ["F", "4e", 0.2779, 0.6744, 0.0419], ["F", "4e", 0.3927, 0.2413, 0.06]]}}, "notes_on_the_results": {"notes": ["Another structure of this formula, one from Alexandria in space group P2_1/c too, with much the same sites but 3% larger in volume, lies 48 meV per atom above the crystal.", "Without a U, the gap in r²SCAN of a compound with moments on an open d shell can be several times too narrow."]}, "run_times": {"relaxation_and_ground_state": ["The learned potential PET-MAD, first guess at the structure, which DFT may not use (20 atoms): 24 s on 4 vCPUs (AMD EPYC).", "r²SCAN single point, 10 runs (20 atoms): from 15 s (18 k-points, light settings) to 40 s (32 k-points, spin-polarised, light settings) on 4 vCPUs (Intel Xeon), summing to 4.2 min.", "r²SCAN single point, 67 runs (spin-polarised): from 8 s (20 atoms, 36 k-points, light settings) to 56 s (40 atoms, 16 k-points, light settings) on 16 vCPUs, summing to 29 min.", "r²SCAN relaxation, 6 runs (spin-polarised): from 8 s (20 atoms, 18 k-points, 4 steps) to 2.1 min (20 atoms, 54 k-points, 23 steps) on 16 vCPUs, summing to 3.9 min.", "r²SCAN single point with band energies, 2 runs (40 atoms, 48 k-points, spin-polarised): 49 s (bands at 60 k-points) and 2.2 min (bands at 55 k-points) on 16 vCPUs.", "Together these used 9.9 vCPU-hours."]}}